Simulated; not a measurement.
{"formula": "Ba3Rh(BO3)3", "space_group": "R-3", "property": "electric field gradients and quadrupole couplings", "method": {"name": "r²SCAN", "program": "dft", "known_error": "In our tests on 74 crystals, 83 quadrupole couplings of various elements lay typically 10% from the measured ones, and within 25% four times in five, though small ones can be far off."}, "notes": ["The gradients are for atoms at rest. Vzz is the tensor's principal value of largest size. A coupling is the size of eQVzz/h, for the isotope's tabulated quadrupole moment Q (Stone, IAEA, INDC(NDS)-0833, 2021). A site's number counts its element's sites in the structure's order.", "The remaining notes are on the crystal's structure and ground state.", "In our tests on compounds of Rh, Ir, Pd, Pt or Au with oxygen or a halogen, the gap in r²SCAN was typically 30 to 50% narrower than HSE06's, which may itself be too wide."], "caution": "Some of these results are doubtful; see the notes after them.", "values": {"sites": {"Ba": {"Vzz_1e21_V_per_m2": -10.6, "asymmetry": 0.28, "isotope": "137Ba", "quadrupole_coupling_size_MHz": 60.7, "highest_NQR_line_MHz": 30.7}, "Rh1": {"Vzz_1e21_V_per_m2": 1.39, "asymmetry": 0.0}, "Rh2": {"Vzz_1e21_V_per_m2": 0.34, "asymmetry": 0.0}, "B": {"Vzz_1e21_V_per_m2": 2.72, "asymmetry": 0.16, "Vzz_axis": "at 88° to its shortest bond (to O)", "isotope": "11B", "quadrupole_coupling_size_MHz": 2.67, "highest_NQR_line_MHz": 1.34}, "O1": {"Vzz_1e21_V_per_m2": -5.97, "asymmetry": 0.58, "isotope": "17O", "quadrupole_coupling_size_MHz": 3.7, "highest_NQR_line_MHz": 1.05}, "O2": {"Vzz_1e21_V_per_m2": -9.43, "asymmetry": 0.83, "isotope": "17O", "quadrupole_coupling_size_MHz": 5.84, "highest_NQR_line_MHz": 1.59}, "O3": {"Vzz_1e21_V_per_m2": 8.1, "asymmetry": 0.69, "isotope": "17O", "quadrupole_coupling_size_MHz": 5.01, "highest_NQR_line_MHz": 1.4}}}, "structure": {"cell": {"a": 12.573, "c": 9.276}, "sites": [["Ba", "18f", 0.0372, 0.4699, 0.3014], ["Rh", "3a", 0, 0, 0], ["Rh", "3b", 0, 0, 0.5], ["B", "18f", 0.051, 0.1758, 0.2339], ["O", "18f", 0.0135, 0.2549, 0.1863], ["O", "18f", 0.0224, 0.8854, 0.1453], ["O", "18f", 0.0452, 0.1555, 0.3822]], "relaxed_in": "r²SCAN", "starting_structure": "a guess, made by putting other elements into another crystal's structure, and relaxing or resizing it with learned potentials"}, "ground_state": {"method": "r²SCAN", "program": "dft", "energy_above_hull_meV_per_atom": 0, "magnetic_order": "none"}, "notes_on_the_results": {"notes": ["By Löwdin's projections, B's p orbital along the axis of Vzz holds 0.54 electrons, and the two across it 0.65 each on average. These counts move charge from anions to cations, so they compare only between sites with like neighbours, and to about 0.03 electron. In our tests an imbalance of under 0.2 electron followed the gradient poorly.", "Where the asymmetry is near 1, Vzz's sign and axis say little."]}, "run_times": {"this_property": ["r²SCAN single point with electric field gradients (32 atoms, 100 k-points): 11 s on 16 vCPUs (AMD EPYC).", "r²SCAN single point (32 atoms, 100 k-points): 15 s on 16 vCPUs (AMD EPYC).", "Together these used 6.9 vCPU-minutes."]}}